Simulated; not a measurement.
{"material": "amorphous Si₁₆Te₅₇.₁Se₂₆.₉", "family": "chalcogenide glasses", "design": {"Ge": 0, "As": 0, "Sb": 0, "Si": 16, "Ga": 0, "chalcogens": {"Te": 68, "Se": 32}}, "nominal_atomic_percent": {"Si": 16, "Te": 57.12, "Se": 26.88}, "method": "A learned potential (a NEP fitted to r²SCAN-D3) cooled 16 melts of about 400 atoms from 1400 K at 0.5 K/ps in LAMMPS. The melts were cooled under 0.1 GPa, which was then released. The densities and neighbours are the potential's, at 300 K, over the 16 that stayed amorphous. The mean coordination counts an atom's neighbours, which lie within 1.18 times the sum of the covalent radii. The neighbours are counted in the same way. The rest are means over small cells, which the potential quenched faster. r²SCAN-D3 in the DFT code relaxed the atoms without spin, in a cell whose volume the potential had set, and HSE06 was run on the result. A gap lies between a cell's highest filled and lowest empty levels at Γ. The gap without tail states leaves about four orbitals per hundred atoms out of each band. The formation energy is from the elements' crystals, with no correction. The quench is many orders of magnitude faster than any real melt's, and the glass has no hydrogen or pores, so a deposited film may be denser or lighter. This composition may crystallise or unmix when it is really melted. In tests r²SCAN-D3 lowered the potential's resting cells by 20 to 75 meV/atom, so the potential's structures are approximate.", "check_against_measurements": {"summary": "This method's density was compared with 44 bulk chalcogenide glasses. It was 5% low on average and 12% low at worst, and a change between any two was off by 4.4% (root mean square). Between like glasses of one series it did no better than keeping the volume of an atom constant. The error follows the composition, for a reason that is unchecked. Ge–As–Se glasses with at most 25% Ge and at least 60% Se were 6 to 10% too light and GeS₂ 12%, while selenides with 33 to 40% Ge were within 2%, glasses with Ga within about 3%, and tellurides 0 to 5% too light. The number density is the same quantity over the known mean mass, so it has the same errors. No deposited film was compared, and nor was any gap, formation energy or coordination number.", "properties": {"density": {"bar": "met", "least_change_taken_as_resolved": "13%"}, "number density": {"bar": "met", "least_change_taken_as_resolved": "13%"}}}, "density_g_per_cm3": {"mean": 4.631, "standard_error": 0.01}, "atoms_per_nm3": {"mean": 28.285, "standard_error": 0.061}, "mean_coordination": {"mean": 2.455, "standard_error": 0.007}, "formation_energy_ev_per_atom": {"mean": -0.065, "standard_error": 0.005}, "r2scan_gap_ev": {"mean": 0.325, "standard_error": 0.09}, "r2scan_gap_without_tail_states_ev": {"mean": 1.232, "standard_error": 0.02}, "hse06_gap_ev": {"mean": 0.5, "standard_error": 0.132}, "hse06_gap_without_tail_states_ev": {"mean": 1.633, "standard_error": 0.023}, "each_glass_density_g_per_cm3": [4.629, 4.626, 4.659, 4.581, 4.644, 4.66, 4.586, 4.689, 4.585, 4.637, 4.717, 4.607, 4.658, 4.628, 4.573, 4.624], "neighbours": {"Si": {"Si": {"number": 0.018, "distance_angstrom": 2.327}, "Se": {"number": 2.996, "distance_angstrom": 2.295}, "Te": {"number": 0.986, "distance_angstrom": 2.536}}, "Se": {"Si": {"number": 1.783, "distance_angstrom": 2.295}, "Se": {"number": 0.005, "distance_angstrom": 2.321}, "Te": {"number": 0.219, "distance_angstrom": 2.638}}, "Te": {"Si": {"number": 0.276, "distance_angstrom": 2.536}, "Se": {"number": 0.103, "distance_angstrom": 2.638}, "Te": {"number": 1.854, "distance_angstrom": 2.862}}}, "small_cells": {"asked": 6, "relaxed": 6, "with_hse06": 6, "whose_relaxation_ended_early": 0, "with_crystalline_order": 0}, "run_times": ["a learned potential's quench at 0.5 K/ps in LAMMPS, 4 melts to a run, 4 runs (399 to 401 atoms): 5,799 to 6,095 s each on 4 vCPUs (AMD EPYC).", "a learned potential's quench of 6 small cells in LAMMPS (81 atoms): 254 s on 4 vCPUs (AMD EPYC).", "r²SCAN-D3 relaxation, 6 runs (79 to 82 atoms): 278 to 534 s each on 16 vCPUs (AMD EPYC).", "r²SCAN-D3 single point, 6 runs (79 to 82 atoms): 10 to 19 s each on 16 vCPUs (AMD EPYC).", "HSE06 single point, 6 runs (79 to 82 atoms): 35 to 66 s each on 16 vCPUs (AMD EPYC)."]}